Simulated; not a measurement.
{"formula": "TaNi14Zn", "space_group": "P4/mmm", "property": "orbital make-up of the electronic states", "method": {"name": "r²SCAN, with Löwdin's projections of the states", "program": "our DFT code", "known_error": "In our tests on 61 crystals, our DFT code and VASP agreed within 0.05 eV on a centre and 1 point on a share nine times in ten, but another choice of orbitals often changes a share by 10 to 60% of itself, and typically moves a centre by 0.1 eV, or by 0.3 for an early metal's d and 0.7 for a metal's p."}, "notes": ["Our DFT code projects the states on free atoms' orbitals, made orthogonal by Löwdin's method, and our own script averages over energy, so counts and shares are approximate.", "A shell's centre is the mean energy of the middle 80% of its filled states, over all its element's atoms, and its marks are the means around their 10% and 90% points. Its count includes its share of the bonds, so a formally empty shell has one too.", "In our tests against measurement (in arXiv:1505.05245 and arXiv:2007.11150), r²SCAN put the d states of Zn and Cd 1.6 to 3.2 eV too high.", "Energies are from the Fermi level, and states are counted down to −12 eV, or −17 for Ta 5d and Zn 3d. A shell may have gaps between its marks, so its centre is a mean and needn't be a level. Weight in a distant band can pull a mark far out, and the centre too.", "Densities of states are of both spins, and are converged to about 5%, except beside narrow peaks and in dips. Those at the Fermi level are averaged over about 0.1 eV, so beside a steep edge they take in its tail.", "The rest of the states lies in shells that aren't named, such as most elements' outer s, or in no orbital, as between the atoms. Most metals' empty p shells aren't projected on, so their neighbours' counts and shares take in part of that weight.", "These states are calculated without spin–orbit coupling, which would split Ta 5d.", "The remaining notes are on the crystal's structure and ground state.", "r²SCAN can give a metal moments that are too large, or that the real one lacks, and can choose the wrong order."], "structure": {"cell": {"a": 5.004, "c": 7.057}, "sites": [["Ta", "1a", 0, 0, 0], ["Ni", "1b", 0, 0, 0.5], ["Ni", "1d", 0.5, 0.5, 0.5], ["Ni", "2e", 0, 0.5, 0.5], ["Ni", "2f", 0, 0.5, 0], ["Ni", "8r", 0.2513, 0.2513, 0.2581], ["Zn", "1c", 0.5, 0.5, 0]], "relaxed_in": "r²SCAN", "starting_structure": "a calculated one from the Alexandria database"}, "values": {"filled_shells": {"Ta 5d": {"electrons_per_atom": 4.2, "centre_eV": -3.57, "lower_mark_eV": -5.4, "upper_mark_eV": -1.1}, "Ni 3d": {"electrons_per_atom": 8.8, "centre_eV": -2.2, "lower_mark_eV": -4.1, "upper_mark_eV": -0.7}, "Zn 3d": {"electrons_per_atom": 10.0, "centre_eV": -7.29, "lower_mark_eV": -7.4, "upper_mark_eV": -6.5}}, "states_at_the_fermi_level_per_eV_per_atom": 0.98, "mean_states_per_eV_per_atom_in_ranges_from_the_fermi_level": {"−1.5 to 0 eV": 1.79, "−0.3 to 0 eV": 1.03, "0 to 0.3 eV": 0.99, "0 to 1.5 eV": 0.61}, "shares_at_the_fermi_level_percent": {"Ni 3d": 90, "Ta 5d": 3, "the rest": 8}, "states_at_the_fermi_level_per_eV_per_atom_of_its_element": {"Ta 5d": 0.4, "Ni 3d": 1.01, "Zn 3d": 0.012}}, "ground_state": {"method": "r²SCAN", "program": "our DFT code", "energy_above_hull_meV_per_atom": 54, "magnetic_order": "ferromagnetic"}, "notes_on_the_results": {"notes": ["Within 1.5 eV of the Fermi level the density of states, per eV and atom and averaged over about 0.1 eV, is highest (2.68) at the lower end of that range. Within 1.5 eV of the Fermi level it is lowest (0.38) at +0.65 eV."]}, "run_times": {"this_property": ["Our DFT code, r²SCAN single point with density of states (16 atoms, 245 k-points, 1,690-point k-mesh for the density of states, spin-polarised): 2.8 min on 16 vCPUs (Intel Xeon)."]}}